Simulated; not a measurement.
{"material": "amorphous P₁₄Se₈₆", "nominal_atomic_percent": {"P": 14.0, "Se": 86.0}, "how_its_cells_were_made": "A learned potential (a NEP) cooled 6 melts of about 100 atoms (starting temperature 1200 K) at 0.7 K/ps, under 0.3 GPa, and another, PET-MAD, annealed them. VASP, in r²SCAN+rVV10 without spin, then relaxed each glass's atoms and volume at 0 K. The melts were cooled under a load, which was chosen to bring six trial glasses near their measured densities. So fast a quench leaves more disorder than a real glass has, and the composition may really crystallise or unmix.", "cell": "Number 2 of 6. One cell's values scatter about the glass's.", "atoms_in_the_cell": {"P": 14, "Se": 86}, "structure": {"method": "A learned potential's quench, last relaxed in r²SCAN+rVV10 by our DFT code.", "cubic_cell_side_angstrom": 14.33, "positions_angstrom": {"P": [[12.36, 4.35, 6.97], [3.89, 11.39, 9.13], [12.03, 7.83, 2.09], [6.06, 0.55, 0.22], [6.26, 6.23, 0.37], [0.41, 4.63, 0.3], [6.85, 2.41, 9.32], [3.19, 8.66, 10.79], [3.44, 0.93, 12.49], [0.14, 12.29, 1.2], [9.7, 7.89, 4.12], [1.06, 0.9, 0.81], [5.85, 3.48, 12.03], [8.43, 6.27, 6.91]], "Se": [[6.12, 12.13, 5.32], [6.67, 13.48, 8.26], [0.05, 0.38, 5.69], [13.11, 2.95, 10.23], [3.01, 2.76, 5.21], [1.78, 11.63, 5.74], [14.28, 7.28, 2.54], [7.87, 3.64, 10.99], [6.53, 9.34, 1.77], [12.55, 0.92, 11.25], [6.7, 8.43, 10.89], [3.71, 3.34, 7.4], [3.11, 10.43, 4.05], [11.41, 4.41, 13.66], [11.72, 12.83, 8.08], [12.49, 2.33, 8.01], [2.84, 2.18, 1.48], [12.45, 12.72, 2.15], [0.46, 8.55, 6.36], [1.62, 9.89, 14.28], [10.57, 1.28, 2.67], [0.45, 10.72, 9.05], [5.94, 6.46, 9.78], [9.71, 11.2, 6.01], [14.15, 4.95, 2.49], [4.04, 0.67, 4.96], [3.68, 9.15, 8.6], [13.37, 3.2, 13.54], [0.64, 10.29, 2.15], [10.8, 6.16, 2.97], [4.79, 13.56, 13.18], [10.19, 0.72, 10.72], [13.97, 12.39, 5.27], [11.74, 13.54, 0.04], [13.14, 9.57, 7.63], [9.32, 13.84, 3.35], [12.65, 5.85, 8.65], [11.7, 8.36, 0.08], [10.24, 7.55, 6.35], [10.5, 8.96, 10.97], [6.9, 7.84, 6.19], [3.98, 6.39, 4.35], [3.17, 10.92, 11.3], [10.64, 13.41, 6.0], [13.72, 1.87, 4.05], [1.1, 6.46, 7.28], [4.86, 6.66, 6.49], [8.65, 8.81, 9.6], [6.3, 3.97, 14.21], [11.38, 9.41, 3.62], [6.12, 0.87, 3.79], [1.82, 13.52, 2.15], [8.07, 11.15, 4.36], [0.05, 4.85, 5.93], [11.55, 2.61, 4.61], [1.85, 2.96, 8.77], [13.74, 12.07, 10.58], [10.5, 5.49, 9.69], [6.21, 11.39, 9.21], [3.64, 0.11, 10.32], [11.11, 11.68, 13.11], [8.13, 14.14, 13.96], [0.9, 8.09, 10.62], [1.69, 0.64, 9.15], [0.99, 5.92, 11.52], [11.05, 6.53, 11.66], [10.17, 12.86, 9.8], [9.34, 1.9, 13.93], [8.39, 6.7, 14.07], [1.31, 0.24, 12.94], [4.74, 10.26, 5.72], [8.43, 2.11, 7.71], [8.73, 4.72, 5.22], [5.61, 13.64, 2.09], [7.0, 5.65, 2.47], [8.91, 2.77, 1.71], [3.49, 8.55, 14.3], [0.53, 6.68, 13.76], [5.16, 4.56, 3.45], [4.62, 5.34, 11.29], [2.58, 4.04, 0.06], [8.6, 8.88, 0.8], [13.1, 10.65, 12.44], [7.16, 3.18, 6.0], [7.15, 0.37, 10.29], [5.23, 10.16, 14.32]]}}, "density": {"method": "The volume that VASP's r²SCAN+rVV10 gave after the learned potential's quench.", "known_error": "It was about 4% under the measured density in 32 chalcogenide glasses and films.", "g_per_cm3": 4.08}, "thermal_conductivity": {"method": "Calculated by the harmonic theory of Allen and Feldman, in r²SCAN+rVV10 without spin, by our plane-wave PAW DFT code. That relaxed the cell's atoms again at its volume, to 0.003 eV/Å, and found its force constants by perturbation theory, at 300 eV and Γ. They were interpolated to 4×4×4 wavevectors, with the long-ranged forces of the Born charges. A mode's diffusivity sums its couplings to the others by the heat flux, and we gave that sum's delta function a Gaussian's standard deviation of 0.36 meV, which is four spacings of the lower half of the modes. The modes have Bose–Einstein statistics, and the structure is frozen at every temperature. Anharmonicity, the long free paths of sound waves, any electrons' heat and a film's interfaces are left out.", "known_error": "It usually reads low, and it failed its check on changes. For about 35 chalcogenide glasses and films at room temperature, it gave a median of about 0.75 of the measured value, and 0.6 to 1.15 for eight in ten. Most bulk selenides read about 0.7, as did Ge₂Sb₂Te₅, the best-measured film, while one laboratory's films and two Te-rich glasses mostly read high. It followed the changes among bulk Ge–Ga–Se glasses, but among like tellurides it did worse than assuming none. Other temperatures are unchecked, and many such glasses soften or crystallise below 600 K.", "at_300_k_w_per_m_k": 0.14, "along_x_y_and_z_at_300_k_w_per_m_k": [0.14, 0.139, 0.141], "by_temperature_w_per_m_k": {"100 K": 0.13, "150 K": 0.136, "200 K": 0.138, "250 K": 0.139, "300 K": 0.14, "400 K": 0.141, "500 K": 0.141, "600 K": 0.141}}, "dielectric_response": {"method": "Perturbation theory in r²SCAN+rVV10 by our DFT code, on one shifted k-point, with the ions' part from the harmonic modes at Γ. One soft mode can dominate that part in a cell.", "known_error": "These weren't checked against measurements, and defect levels in a quenched cell's gap can inflate them. In 99 chalcogenide cells the electronic constant was a median 6% above that of a method in VASP, and the static one 9%.", "electronic_dielectric_constant": 8.17, "static_dielectric_constant": 10.8, "mean_born_charges_e": {"P": 1.34, "Se": -0.22}}, "run_times": ["r²SCAN+rVV10 relaxation, perturbation theory with a field and Allen–Feldman sums in our DFT code (100 atoms): 1,000 s on 16 vCPUs (AMD EPYC)."]}